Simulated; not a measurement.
{"formula": "Zr", "space_group": "P6_3/mmc", "property": "dilute substitutional solute", "of": {"solute": "Si"}, "method": {"name": "r²SCAN supercell, relaxed in a fixed cell and corrected for its strain", "program": "dft", "known_error": "In pure non-magnetic metals, plain r²SCAN missed 22 measured heats of solution by 0.13 eV on average and up to 0.5, 32 changes of volume by 0.6 Å³ and up to 3.8, with transition metals' the worst, and 18 bindings with a vacancy by 0.07 eV and up to 0.2, and all three heats at saturation were 0.3 to 0.7 eV too high."}, "notes": ["One atom of Si took the place of one of Zr in a supercell of 48 atoms that repeats every 10.3 Å, and the atoms were relaxed in the fixed cell."], "values": {"replaces": "Zr", "heat_of_solution_from_its_element_eV": -0.98, "heat_of_solution_at_saturation_eV": 1.5, "change_of_volume_Å3_per_solute_atom": -14.5, "strongest_binding_with_a_neighbouring_vacancy_eV": 0.19}, "structure": {"cell": {"a": 3.246, "c": 5.153}, "sites": [["Zr", "2c", "1/3", "2/3", 0.25]], "relaxed_in": "r²SCAN", "starting_structure": "a measured one from the Crystallography Open Database"}, "ground_state": {"method": "r²SCAN", "program": "dft", "energy_above_hull_meV_per_atom": 12, "magnetic_order": "none"}, "notes_on_the_results": {"notes": ["Its heat of solution is −0.98 eV, counted from Si (space group Fd-3m), so dissolving it gives off heat. At saturation the heat is 1.50 eV, with a chemical potential, counted from the element at 0 K, of −2.48 eV for Si, in equilibrium with elemental Zr and solid Zr₂Si from the Materials Project. The higher the heat at saturation, the less dissolves.", "Relaxing moves the nearest atoms: 12 Zr by 0.10 Å inwards on average. The Si stays on the site, and as nearest neighbours has 12 Zr at 3.08 to 3.14 Å. By the cell's stress and the host's bulk modulus, each atom of Si would shrink the crystal by 14.5 Å³, or 62% of a mean atom's volume. For the fixed cell's strain, 0.04 eV has been taken off its energy there. For a large misfit, larger cells changed the heats by up to 0.2 eV in our three tests, and may change them by more. This state has no moments, and no run started with one on the solute.", "Its binding energy with a vacancy of Zr at 3.19 Å is 0.19 eV, so they attract. There the Si moves 0.08 Å away from the empty site. With other neighbours it is 0.08 eV for Zr at 3.25 Å. Each is counted from the solute and the vacancy in cells of their own, with every cell corrected for its strain. In the cell that gives the binding of 0.19 eV, one Zr lies 5.6 Å away, about as far as the supercell reaches, yet its bond to one Zr, which is 4.5 Å from the defect, goes from 3.25 to 3.13 Å. So the distortion may be that of the defect and its copies together, and a lone one's may differ.", "No site between the atoms was calculated. The cell without a vacancy was relaxed again after the Si had been pushed 0.3 Å off its place, so that no symmetry could hold it. That gained no more than 0.02 eV. The cells with a vacancy kept their starting symmetry. A lower form may still have been missed. Zero-point motion and the entropy of vibrations are left out.", "The remaining notes are on the crystal's structure and ground state.", "r²SCAN puts another form of this element lower, and its energy above the hull is measured from that."]}, "run_times": {"this_property": ["Choice of a supercell: 3 s on 16 vCPUs (AMD EPYC).", "r²SCAN single point, 3 runs (2 atoms, 3,600 k-points): 5 to 8 s each on 4 vCPUs (AMD EPYC), summing to 20 s.", "r²SCAN single point, 8 runs: from 64 s (48 atoms, 3×3×3 k-mesh, spin-polarised) to 4.0 min (47 atoms, 3×3×3 k-mesh, spin-polarised) on 16 vCPUs (AMD EPYC), summing to 19 min.", "r²SCAN relaxation in a fixed cell, 9 runs (3×3×3 k-mesh): from 42 s (48 atoms, 4 steps) to 5.0 min (48 atoms, 5 steps) on 16 vCPUs, summing to 15 min.", "Together these used 9.3 vCPU-hours.", "Its runs, timed or not, include those on the perfect crystal, but not any shared ones behind its elements' energies and its competing phases."]}}